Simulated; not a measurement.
{"formula": "Ni6Ge2H", "space_group": "Fm-3m", "property": "optical response and colour of a metal", "method": {"name": "r²SCAN", "program": "dft", "known_error": "In our tests on 21 metals, its reflectance near 633 nm missed the measured one by 4 percentage points in the median, but by 19 to 28 in copper, TiN and AuAl₂, and in an earlier test by 38 in VN."}, "notes": ["The spectrum is that of independent particles, without local fields or spin–orbit coupling. The free electrons' damping isn't calculated, but taken as 0.1 eV. The transitions between bands are smeared by 0.1 eV, and their lifetimes, which would smooth peaks and dips, are left out.", "A reflectance is a flat surface's at normal incidence, and the colour is that of its mirror reflection in daylight. They and ε are means over polarisations. The film is free-standing and has that mean ε, and the sunlight is AM1.5G. The sphere is far smaller than the wavelength, and a value for a range is a mean over photon energy.", "The lowest plasmon is taken as the first energy at which ε₁ rises through zero with an ε₂ under 2, or under 5 if that zero is sharp. The strongest peak of energy loss can lie far higher. Over 8 eV ε₁ often grazes zero, so the plasmon can be many eV wide, and another zero could have counted. Its energy hasn't been tested against measurement."], "structure": {"cell": {"a": 7.123}, "sites": [["Ni", "24e", 0.2527, 0, 0], ["Ge", "8c", 0.25, 0.25, 0.25], ["H", "4a", 0, 0, 0]], "relaxed_in": "r²SCAN", "starting_structure": "a guess, made by putting other elements into another crystal's structure, and relaxing or resizing it with learned potentials"}, "values": {"unscreened_plasma_energy_of_free_electrons_eV": 3.49, "lowest_plasmon_eV": 18.79, "interband_onset_eV": null, "reflectance_percent": {"450 nm": 55, "550 nm": 64, "633 nm": 71, "650 nm": 71}, "permittivity_at_633_nm": {"ε1": -16, "ε2": 24}, "interband_ε2": {"0.5 eV": 8.7, "0.75 eV": 21, "1 eV": 39, "1.25 eV": 74, "1.5 eV": 51, "2 eV": 22, "3 eV": 8.3, "5 eV": 8.5}, "plasmonic_quality_−ε1/ε2_at_633_nm": 0.66, "colour_CIELAB": {"L*": 84, "a*": 2, "b*": 9, "C*": 9}, "sunlight_absorbed_by_an_opaque_piece_percent": 36, "daylight_through_a_10_nm_film_percent": 24, "absorption_of_a_small_sphere_in_water_um2_per_um3": {"400 to 700 nm": 20, "700 to 1350 nm": 2.4}, "mean_interband_ε2_from_800_to_2500_nm": 43}, "ground_state": {"method": "r²SCAN", "program": "dft", "energy_above_hull_meV_per_atom": 0, "magnetic_order": "none"}, "notes_on_the_results": {"notes": ["The mean ε₁ first rises through zero at 0.48 eV, but with an ε₂ of 19 that is too damped to count as a plasmon. The lowest zero that is sharp, or has little loss, is the plasmon at 18.79 eV.", "Up to 8 eV, the mean ε₂ of the transitions between bands has local peaks of 75 at 1.2 eV and 9.8 at 4.7 eV. It is already over 1 at 0.3 eV, the lowest energy that is looked at, so no onset is given. A clear window, in which it stays under 1 just above the plasmon, is looked for only where the plasmon lies under 5 eV.", "Between 0.5 and 5 eV, a small sphere of it in water absorbs with its most prominent peak at 3.16 eV, where its cross-section for each volume is 44 μm² per μm³ and ε is −1.8 + 7.4i. The sphere's plasmon needs ε₁ near −3.5 and a small ε₂."]}, "run_times": {"this_property": ["r²SCAN single point with independent-particle optics (9 atoms, 9×9×9 k-mesh, 134 bands, k·p interpolation between the k-points): 1.9 min on 4 vCPUs (Intel Xeon)."]}}